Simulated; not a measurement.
{"formula": "CaCu", "space_group": "R-3m", "property": "Bader charges", "method": {"name": "r²SCAN+rVV10, with Bader's analysis of the density", "program": "our DFT code", "known_error": "In our tests on over 100 crystals, our DFT code's and VASP's mean charges of an element differed by 0.01 e in the median, and by about 0.3 e at most, in perchlorates, where our DFT code's match a calculation with all the electrons."}, "notes": ["A Bader charge is not an oxidation state: in a salt it's usually smaller, and in an alloy it also counts how the atoms share the space.", "Our own script averages the atoms' charges, and gives any maximum of the density on a bond between two like atoms of a non-metal or metalloid to those atoms.", "Electrons between the atoms, as in an electride, count as an atom's unless the density has a maximum there."], "caution": "The crystal's structure or ground state is in some doubt; see the notes after the results.", "structure": {"cell": {"a": 4.124, "c": 21.321}, "sites": [["Ca", "6c", 0, 0, 0.0876], ["Cu", "6c", 0, 0, 0.3329]], "relaxed_in": "r²SCAN+rVV10", "starting_structure": "a calculated one from the Alexandria database"}, "values": {"mean_charges_e": {"Ca": 1.01, "Cu": -1.01}, "mean_basin_volumes_Å3": {"Ca": 25.4, "Cu": 26.9}}, "ground_state": {"method": "r²SCAN+rVV10", "program": "our DFT code", "energy_above_hull_meV_per_atom": 13, "magnetic_order": "none"}, "notes_on_the_results": {"notes": ["The remaining notes are on the crystal's structure and ground state.", "The crystal lies 13 meV per atom above another structure of this formula, one from the Materials Project in space group Pnma."]}, "run_times": {"this_property": ["Our DFT code, r²SCAN+rVV10 single point with Bader charges (4 atoms, 2,048 k-points): 43 s on 4 vCPUs (Intel Xeon)."]}}